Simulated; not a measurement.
{"formula": "Cs4K2BiP", "space_group": "P-6m2", "property": "refractive index and optical absorption", "method": {"name": "r²SCAN with spin–orbit coupling, by independent particles, with the shift that would give HSE06's gap without the coupling, and without excitons, local fields or phonons", "program": "dft", "known_error": "In our tests it missed 15 measured gaps of compounds of Tl, Pb or Bi by 0.4 eV on average, mostly too low, and eight refractive indices were 4% too high."}, "notes": ["Each transition is smeared by 0.1 eV, which limits how well an onset is placed.", "The remaining notes are on the crystal's structure and ground state.", "The ground state's two gaps alone don't show whether spin–orbit coupling has inverted the bands.", "Without spin–orbit coupling, the gap in r²SCAN+rVV10 of a compound of Pb, Bi or Po can be far wider than the real one, as it is in PbTe and Bi₂Te₃.", "With spin–orbit coupling a gap in r²SCAN+rVV10 is usually too narrow, unless the bands are inverted, so it needn't be nearer the real one than the gap without."], "caution": "Some of these results are doubtful; see the notes after them.", "structure": {"cell": {"a": 6.042, "c": 11.669}, "sites": [["Cs", "2g", 0, 0, 0.3417], ["Cs", "2h", "1/3", "2/3", 0.1767], ["K", "1e", "2/3", "1/3", 0], ["K", "1f", "2/3", "1/3", 0.5], ["Bi", "1a", 0, 0, 0], ["P", "1d", "1/3", "2/3", 0.5]], "relaxed_in": "r²SCAN+rVV10", "starting_structure": "a calculated one from the Open Quantum Materials Database"}, "values": {"refractive_index_at_long_wavelengths": 2.76, "electronic_permittivity": 7.64, "refractive_index_at_589_nm": 2.0, "refractive_index_at_589_nm_by_polarisation": {"across c": 1.89, "along c": 2.22}, "birefringence_at_long_wavelengths": 0.071, "birefringence_at_589_nm": 0.336, "abbe_number": null, "onset_of_direct_absorption_at_1_per_μm_eV": 0.71, "onset_above_band_gap_eV": 0.33, "onset_of_direct_absorption_at_10_per_μm_eV": 1.39, "direct_absorption_at_589_nm_per_μm": 23, "efficiency_of_an_ideal_solar_cell_0.5_μm_thick_by_direct_absorption_percent": 7.5}, "ground_state": {"method": "r²SCAN+rVV10", "program": "dft", "energy_above_hull_meV_per_atom": 25, "magnetic_order": "none"}, "notes_on_the_results": {"notes": ["Every transition is moved up by 0.18 eV, which without the coupling would make the least direct gap 0.74 eV, as in HSE06. The coupling narrows r²SCAN's least direct gap by 0.28 eV, to 0.28 eV, which the shift makes 0.46 eV. It narrows r²SCAN's band gap by 0.19 eV, and the same change turns the 0.57 eV in HSE06 into 0.38 eV.", "The absorption at 589 nm is rough: near that height above the edge, a sum on this k-mesh without the coupling is up to 20% off the converged absorption. The absorption that is given below without the coupling is the converged one.", "Some polarisation reaches 1 per μm at 0.66 eV, and at 0.87 eV all of them do, a spread of 0.21 eV. By axis, it is first reached at 0.87 eV across c and 0.66 eV along c.", "Up to 7 eV, the mean ε₂, smoothed by 0.1 eV, has peaks of 8.5 at 1.8 eV and 7.7 at 3.1 eV.", "Light of 589 nm lies above the direct gap, so the index there is the real part of a complex one, which we haven't tested and which can change fast with the wavelength. The mean index rises by 0.3190 from 656 to 486 nm, for an Abbe number of 3.1, which doesn't count, since the crystal absorbs at or near those wavelengths.", "Sunlight (AM1.5G) offers 67.1 mA/cm² above the band gap of 0.38 eV, of which a film 500 nm thick on a mirror, with no reflection at its front, absorbs 59.3 by direct transitions. With only the radiative loss of a perfect absorber with that gap, a film's efficiency would be 7.5%.", "Without the coupling, by the same functional and shift, absorption would reach 1 per μm at 0.97 eV, which is 0.40 eV above its band gap of 0.57 eV; the spread between polarisations would be 0.24 eV; at 589 nm the absorption would be 30 per μm and the index 1.96; a film's efficiency would be 13.8%.", "The coupling could be strong enough here to have inverted the bands, which this crystal's symmetry wouldn't show. If it has, this isn't an ordinary insulator's spectrum."]}, "run_times": {"this_property": ["r²SCAN single point, 2 runs (8 atoms): 13 s (32 k-points) and 23 s (144 k-points) on 4 vCPUs (Intel Xeon).", "r²SCAN single point with band energies, 2 runs (8 atoms, 75 k-points): 12 s (bands at 18 k-points) and 34 s (bands at 56 k-points) on 4 vCPUs (Intel Xeon).", "HSE06 single point with band energies (8 atoms, 75 k-points, bands at 5 k-points): 99 s on 16 vCPUs (Intel Xeon).", "r²SCAN+SOC single point with band energies (8 atoms, 75 k-points, with a search for the band edges over many further k-points): 8 s on 16 vCPUs (AMD EPYC).", "r²SCAN+SOC ground state and band symmetries (8 atoms, 4×4×4 k-mesh): 26 s on 16 vCPUs (AMD EPYC).", "r²SCAN+SOC single point with independent-particle optics (8 atoms, 108 k-points, 6,912-point k-mesh for the optics, 196 bands): 5.8 min on 16 vCPUs (AMD EPYC).", "r²SCAN single point with independent-particle optics (8 atoms, 108 k-points, 6,912-point k-mesh for the optics, 98 bands): 1.9 min on 16 vCPUs (AMD EPYC).", "r²SCAN single point with independent-particle optics (8 atoms, 108 k-points, 98 bands, k·p interpolation between the k-points): 91 s on 4 vCPUs (Intel Xeon).", "Together these used 2.8 vCPU-hours."]}}